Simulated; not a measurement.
{"formula": "Hf3Co8Zn", "space_group": "R3m", "property": "magnetocrystalline anisotropy and orbital moments", "method": {"name": "r²SCAN with spin–orbit coupling, in the projected form, by second variation, summed by tetrahedra, without the spins' canting", "program": "dft", "known_error": "On 20 ferromagnetic metals in our tests, given their measured structures and orders, it had the measured easy direction for 16 and the anisotropy constant within a factor of two for 10, but another order can reverse its sign. r²SCAN has no unique form for spins that can tilt. On 60 random magnets with small cells, in the DFT code but with smearing, older PAW data and coarser k-meshes, the spin–orbit part in its multicollinear form, which we trust less, differed from the projected form's by a median of 21%, and had the other sign for 6."}, "notes": ["The anisotropy field is 2K/M, the magnetic hardness is √(K/μ₀M²), and the bound on the energy product is for a coercivity as large as that field.", "With so heavy an element, second variation can be a third off a self-consistent result.", "The anisotropy is for 0 K, and includes the dipolar energy. We haven't tested the orbital moments against measurements.", "An element's sites are numbered as they come in the structure.", "The remaining notes are on the crystal's structure and ground state.", "r²SCAN puts the magnetic metals Cr, Fe and Co too low in energy beside many of their compounds, so one that has been made can seem unstable, most of all where that element is among its competing phases.", "r²SCAN can give a metal moments that are too large, or that the real one lacks, and can choose the wrong order."], "values": {"anisotropy_constant_MJ_per_m3": 0.87, "anisotropy_energy_meV_per_magnetic_atom": 0.11, "easy_axis": "c", "direction_is_clear_of_the_k_point_error": true, "anisotropy_field_T": 3.2, "magnetic_hardness_parameter": 1.52, "bound_on_the_energy_product_kJ_per_m3": 94, "spin_magnetisation_T": 0.69, "orbital_moments_μB": {"spins along c": {"Hf1": -0.019, "Hf2": -0.022, "Hf3": -0.04, "Co1": 0.099, "Co2": 0.119, "Co3": 0.072, "Co4": 0.079}, "spins along a": {"Hf1": -0.025, "Hf2": -0.03, "Hf3": -0.034, "Co1": 0.074, "Co2": 0.075, "Co3": 0.088, "Co4": 0.087}}}, "structure": {"cell": {"a": 4.819, "c": 23.647}, "sites": [["Hf", "3a", 0, 0, 0], ["Hf", "3a", 0, 0, 0.128], ["Hf", "3a", 0, 0, 0.5112], ["Co", "3a", 0, 0, 0.3173], ["Co", "3a", 0, 0, 0.817], ["Co", "9b", 0.1663, 0.8337, 0.4], ["Co", "9b", 0.166, 0.834, 0.9005], ["Zn", "3a", 0, 0, 0.6328]], "relaxed_in": "r²SCAN", "starting_structure": "a calculated one from the Alexandria database"}, "ground_state": {"method": "r²SCAN", "program": "dft", "energy_above_hull_meV_per_atom": 9, "magnetic_order": "ferromagnetic"}, "notes_on_the_results": {"notes": ["Spin–orbit coupling is added to the collinear state by second variation. In r²SCAN the spin moments within atomic spheres are Hf1 −0.26, Hf2 −0.27, Hf3 −0.29, Co1 1.52, Co2 1.40, Co3 1.44, Co4 1.47, Zn −0.04 μB.", "The easy axis is c. Spins at right angles to it, along a, cost 0.108 meV per magnetic atom more, so K = 0.87 MJ/m³, to within about 0.05 from the k-points and how they are summed.", "In meV per magnetic atom, the energy along a less that along c is made of +0.096 from spin–orbit coupling in second variation with smearing, +0.012 from removing the smearing and +0.000 from the dipolar fields between the atoms (without a sample's shape). Half the change in each element's spin–orbit energy is Hf +0.076, Co +0.020, Zn −0.002. That splits what two elements cause together equally between them, and would add up to the first part if second order were exact.", "Orbital moments are means over a site's atoms, projected on orthogonalised (Löwdin) atomic orbitals, in second variation, and positive where parallel to the atom's spin.", "The dipolar part is summed over the spin density of the run without spin–orbit coupling. It leaves out each atom's field on itself, taking an atom to be all the points that lie nearest to it.", "In its projected form, r²SCAN sees the spin density only along the direction that is being tested, so a tilt of the spins away from that direction has no exchange field. Symmetry lets the spins cant when they lie along some of these directions. The projected form leaves out the energy of that canting, which can exceed the whole anisotropy, and reverse its sign.", "The finest k-mesh has 6,912 points. The directions' energies are summed on it by tetrahedra, which have no smearing but converge more slowly with the k-mesh. The density, the spin and orbital moments and the elements' shares have a Gaussian smearing of 0.1 eV. The PAW data and the cutoff, of 561 eV, are the defaults of the DFT code."]}, "run_times": {"this_property": ["r²SCAN single point (12 atoms, 256 k-points, spin-polarised): 48 s on 8 vCPUs (Intel Xeon).", "NumPy and SciPy, dipolar sum over the spin density: 8 s on 8 vCPUs (Intel Xeon).", "r²SCAN single point with force-theorem magnetic anisotropy, continued from the converged state, 2 runs (12 atoms, 256 k-points, spin-polarised): 6.7 min (2,048-point k-mesh for the non-self-consistent bands) and 16 min (6,912-point k-mesh for the non-self-consistent bands) on 8 vCPUs (Intel Xeon).", "Together these used 3.2 vCPU-hours."]}}